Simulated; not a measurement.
{"formula": "TaNbCo4", "space_group": "F-43m", "property": "magnetocrystalline anisotropy and orbital moments", "method": {"name": "r²SCAN with spin–orbit coupling, by second variation with a local stand-in for r²SCAN's exchange–correlation kernel in the spins' response", "program": "dft", "known_error": "We haven't tested its orbital moments against measurements."}, "notes": ["Orbital moments are means over a site's atoms, within atomic spheres, in second variation, and positive where parallel to the atom's spin.", "The finest k-mesh has 512 points, with 55 empty bands and a smearing of 0.1 eV.", "The remaining notes are on the crystal's structure and ground state.", "r²SCAN puts the magnetic metals Cr, Fe and Co too low in energy beside many of their compounds, so one that has been made can seem unstable, most of all where that element is among its competing phases.", "r²SCAN can give a metal moments that are too large, or that the real one lacks, and can choose the wrong order."], "structure": {"cell": {"a": 6.766}, "sites": [["Ta", "4a", 0, 0, 0], ["Nb", "4c", 0.25, 0.25, 0.25], ["Co", "16e", 0.625, 0.625, 0.625]], "relaxed_in": "r²SCAN", "starting_structure": "a calculated one from the Alexandria database"}, "values": {"anisotropy_constant_MJ_per_m3": null, "spin_magnetisation_T": 0.97, "orbital_moments_μB": {"spins along a": {"Ta": -0.03, "Co": 0.087}}}, "ground_state": {"method": "r²SCAN", "program": "dft", "energy_above_hull_meV_per_atom": 24, "magnetic_order": "ferromagnetic"}, "notes_on_the_results": {"notes": ["Spin–orbit coupling is added to the collinear state by second variation. In r²SCAN the spin moments within atomic spheres are Ta 0.16, Nb 0.36, Co 1.56 μB.", "The crystal and its order are cubic, so to second order in the coupling no direction is favoured. The fourth-order constant that is left isn't calculated. In a metal it is usually some hundredths of a MJ/m³, but can be much more where an atom has a large orbital moment."]}, "run_times": {"this_property": ["r²SCAN single point with force-theorem magnetic anisotropy (6 atoms, 8×8×8 k-mesh, spin-polarised): 31 s on 4 vCPUs (AMD EPYC)."]}}